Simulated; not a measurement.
{"formula": "Cu2ZnO4", "space_group": "Fd-3m", "property": "surface energy and band edges", "of": {"face": "(1 0 0)", "termination": "half a plane of Zn, with 2 O at 0.94 Å beneath it as cut"}, "method": {"name": "r²SCAN on a slab", "program": "dft", "known_error": "Magnets with a gap are untested, and on ten faces of other crystals ionisation energies were on average 0.8 eV too low in r²SCAN and 0.4 eV off in HSE06, and up to 1.7 and 1.1 too low."}, "notes": ["The slab was started in the crystal's magnetic order, and no other was tried at the face.", "The band edges given are the crystal's own.", "The surface stress is rough: in our test on one face of a metal, it went from 0.8 to 1.9 N/m with the mesh and the thickness.", "The moments are sizes, for each element's outermost atoms, however deep those lie. Each is within a sphere whose radius is about 0.4 of its atom's shortest bond, so a change in that bond at the face changes the value by that alone.", "The cut leaves half of one plane on each side, and a face that ends in a whole plane can have very different values.", "The cut breaks 11.7 Cu–O (1.98 Å) and 5.9 Zn–O (1.95 Å) bonds per nm², for the two new faces together.", "The slab's atoms weren't shaken in DFT, so any distortion that orders the orbitals at the face may have been missed. In our tests with a U on six faces whose ions have a choice of orbitals, shaking lowered two surface energies, by 12 and 23%.", "The slab is bare and stoichiometric. A learned potential (PET-OMat) chose its cut and starting positions, from which r²SCAN relaxed it, with its middle held. A reconstruction may have been missed.", "The remaining notes are on the crystal's structure and ground state.", "A non-collinear magnetic order, of which none was calculated, may be lower.", "r²SCAN can choose the wrong magnetic order, or give one to a crystal that really has none."], "caution": "Some of these results are doubtful; see the notes after them.", "values": {"surface_energy_J_per_m2": 1.27, "ionisation_energy_eV": 6.11, "electron_affinity_eV": 5.77, "work_function_eV": 5.85, "gap_at_face_eV": 0.0, "tensile_surface_stress_averaged_over_directions_N_per_m": 1.1, "outer_atoms_move_out_from_slab_middle_A": {"Zn": -0.8}, "moment_within_spheres_of_topmost_atoms_μB": {"O": {"least": 0.01, "greatest": 0.38}, "Cu": {"least": 0.07, "greatest": 0.88}}, "their_moment_within_spheres_in_the_crystal_μB": {"O": 0.45, "Cu": 1.03}}, "structure": {"origin_choice": 2, "cell": {"a": 8.268}, "sites": [["Cu", "16c", 0, 0, 0], ["Zn", "8b", 0.375, 0.375, 0.375], ["O", "32e", 0.239, 0.239, 0.239]], "relaxed_in": "r²SCAN", "starting_structure": "a calculated one from the Materials Project", "slab": {"atoms": 140, "thickness_A": 20.7, "surface_cell": {"a": 8.27, "b": 8.27, "gamma": 90.0}}}, "ground_state": {"method": "r²SCAN", "program": "dft", "energy_above_hull_meV_per_atom": 0, "magnetic_order": "ferromagnetic"}, "notes_on_the_results": {"notes": ["The slab has next to no gap. That may be because its faces have states of their own, but also because its d or f electrons have filled other orbitals than in the crystal, so all its values are doubtful.", "A calculation of the band edges in HSE06 failed.", "The surface stress isn't converged with thickness: a thinner slab gives 1.5 N/m.", "Another cut of this face gives 1.27 J/m², as the mean of its two sides.", "The remaining notes are on the crystal's structure and ground state.", "Without a U, the gap in r²SCAN of a compound with moments on an open d shell can be several times too narrow."]}, "run_times": {"this_property": ["The learned potential PET-OMat, first guess at the structure, which DFT may not use (14 atoms): 8 s on 4 vCPUs (AMD EPYC).", "The learned potential PET-OMat, screening and relaxations of candidate slabs, 4 runs: from 81 s (at most 96 atoms, 1 face) to 5.4 min (at most 96 atoms, 6 faces) on 16 vCPUs (AMD EPYC), summing to 13 min.", "r²SCAN single point, 34 runs (spin-polarised): from 19 s (42 atoms, 16 k-points, cell with vacuum) to 11 min (112 atoms, 15 k-points, cell with vacuum) on 16 vCPUs (AMD EPYC), summing to 2.0 h.", "r²SCAN single point, 3 runs (14 atoms, spin-polarised): from 26 s (200 k-points) to 42 s (210 k-points) on 4 vCPUs (AMD EPYC), summing to 1.7 min.", "r²SCAN single point, 7 runs (spin-polarised, cell with vacuum): from 9.6 min (112 atoms, 60 k-points) to 16 min (140 atoms, 60 k-points) on 32 vCPUs (AMD EPYC), summing to 86 min.", "r²SCAN relaxation in a fixed cell, 17 runs (spin-polarised, cell with vacuum): from 28 s (42 atoms, 16 k-points, 6 steps) to 12 min (140 atoms, 12 k-points, 8 steps) on 16 vCPUs (AMD EPYC), summing to 76 min.", "r²SCAN relaxation in a fixed cell, 3 runs (28 k-points, spin-polarised, cell with vacuum): from 8.2 min (112 atoms, 6 steps) to 12 min (140 atoms, 8 steps) on 32 vCPUs (AMD EPYC), summing to 29 min.", "HSE06 single point with band energies (14 atoms, 4×4×4 k-mesh, bands at 2 k-points, spin-polarised): 24 s on 16 vCPUs (AMD EPYC).", "r²SCAN single point with band energies, 2 runs (14 atoms, bands at 1 k-point, spin-polarised): 9 s (4×4×4 k-mesh) and 10 s (5×5×5 k-mesh) on 4 vCPUs (AMD EPYC).", "r²SCAN single point with band energies, 2 runs (140 atoms, spin-polarised, cell with vacuum): 9.3 min (49 k-points, bands at 16 k-points) and 11 min (15 k-points, bands at 18 k-points) on 16 vCPUs (AMD EPYC).", "HSE06 single point, 2 runs (42 atoms, 16 k-points, spin-polarised, cell with vacuum): 4.2 to 4.7 h each on 16 vCPUs (AMD EPYC).", "HSE06 single point, 3 runs (spin-polarised, cell with vacuum): from 2.2 h (84 atoms, 6 k-points) to 5.0 h (70 atoms, 8 k-points) on 32 vCPUs (AMD EPYC), summing to 12 h.", "HSE06 single point, with its SCF unconverged, 2 runs (8 k-points, spin-polarised, cell with vacuum): 13 min (70 atoms) and 21 min (84 atoms) on 32 vCPUs (AMD EPYC).", "HSE06 single point, unfinished, 2 runs (84 atoms, spin-polarised, cell with vacuum): 5.0 h (8 k-points) and 5.0 h (9 k-points) on 32 vCPUs (AMD EPYC).", "Together these used 983 vCPU-hours.", "These runs were for 8 cuts of its faces together."]}}